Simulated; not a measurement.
{"formula": "C6H10CoO6", "space_group": "C2/c", "property": "electric field gradients and quadrupole couplings", "method": {"name": "r²SCAN+U+rVV10 (U = 2.3 eV on Co)", "program": "dft", "known_error": "In our tests on 74 crystals, none a known magnet or with a U, 83 quadrupole couplings lay typically 10% from the measured ones, but small ones can be far off, and in four salts with nearly degenerate d orbitals Fe's Mössbauer splittings were mostly 1.6 to 3 times too large."}, "notes": ["The gradients are for atoms at rest. Vzz is the tensor's principal value of largest size. A coupling is the size of eQVzz/h, for the isotope's tabulated quadrupole moment Q (Stone, IAEA, INDC(NDS)-0833, 2021). A site's number counts its element's sites in the structure's order.", "The gradients are those of the magnetic state, whose order, uneven filling of the orbitals or slight distortion can give a site a gradient or an asymmetry that the structure's symmetry forbids. Where it makes a site's atoms differ, the largest is given. An NQR line leaves out the hyperfine field of that order, which would split it.", "Our tests had no ²H. Where water or a CH₃, NH₃ or NH₄ group turns, a measured coupling is an average, and can be far smaller.", "The remaining notes are on the crystal's structure and ground state.", "In our tests on oxides, the gap in r²SCAN with a U missed measured ones by 0.5 eV on average, and was about as often too wide as too narrow.", "r²SCAN+U+rVV10 can choose the wrong magnetic order, or give one to a crystal that really has none."], "caution": "Some of these results are doubtful; see the notes after them.", "values": {"sites": {"Co": {"Vzz_1e21_V_per_m2": 9.96, "asymmetry": 0.63, "Vzz_axis": "at 51° to its shortest bond (to O)", "isotope": "59Co", "quadrupole_coupling_size_MHz": 101, "highest_NQR_line_MHz": 20.8}, "H1": {"Vzz_1e21_V_per_m2": 2.8, "asymmetry": 0.04, "isotope": "2H", "quadrupole_coupling_size_MHz": 0.194, "highest_NQR_line_MHz": 0.147}, "H2": {"Vzz_1e21_V_per_m2": 2.74, "asymmetry": 0.07, "isotope": "2H", "quadrupole_coupling_size_MHz": 0.19, "highest_NQR_line_MHz": 0.146}, "H3": {"Vzz_1e21_V_per_m2": 2.76, "asymmetry": 0.08, "isotope": "2H", "quadrupole_coupling_size_MHz": 0.191, "highest_NQR_line_MHz": 0.147}, "H4": {"Vzz_1e21_V_per_m2": 2.71, "asymmetry": 0.09, "isotope": "2H", "quadrupole_coupling_size_MHz": 0.187, "highest_NQR_line_MHz": 0.145}, "H5": {"Vzz_1e21_V_per_m2": 2.78, "asymmetry": 0.15, "isotope": "2H", "quadrupole_coupling_size_MHz": 0.192, "highest_NQR_line_MHz": 0.152}, "C1": {"Vzz_1e21_V_per_m2": 3.54, "asymmetry": 0.52}, "C2": {"Vzz_1e21_V_per_m2": 4.37, "asymmetry": 0.06}, "C3": {"Vzz_1e21_V_per_m2": 3.56, "asymmetry": 0.47}, "O1": {"Vzz_1e21_V_per_m2": -12.3, "asymmetry": 0.67, "isotope": "17O", "quadrupole_coupling_size_MHz": 7.64, "highest_NQR_line_MHz": 2.14}, "O2": {"Vzz_1e21_V_per_m2": -14.8, "asymmetry": 0.98, "isotope": "17O", "quadrupole_coupling_size_MHz": 9.17, "highest_NQR_line_MHz": 2.43}, "O3": {"Vzz_1e21_V_per_m2": -11.6, "asymmetry": 0.85, "isotope": "17O", "quadrupole_coupling_size_MHz": 7.21, "highest_NQR_line_MHz": 1.96}}}, "structure": {"cell": {"a": 15.441, "b": 7.02, "c": 8.114, "beta": 115.57}, "sites": [["Co", "4c", 0.25, 0.25, 0], ["H", "8f", 0.041, 0.163, 0.9281], ["H", "8f", 0.0653, 0.3194, 0.4102], ["H", "8f", 0.0872, 0.4657, 0.2531], ["H", "8f", 0.1751, 0.298, 0.388], ["H", "8f", 0.1992, 0.4863, 0.6424], ["C", "8f", 0.041, 0.0423, 0.0114], ["C", "8f", 0.1199, 0.3968, 0.3861], ["C", "8f", 0.136, 0.0229, 0.651], ["O", "8f", 0.1394, 0.1582, 0.7551], ["O", "8f", 0.1602, 0.4571, 0.0201], ["O", "8f", 0.2106, 0.0642, 0.1604]], "relaxed_in": "r²SCAN+U+rVV10 (U = 2.3 eV on Co)", "starting_structure": "a measured one from the Crystallography Open Database"}, "ground_state": {"method": "r²SCAN+U+rVV10", "program": "dft", "energy_above_hull_meV_per_atom": 171, "magnetic_order": "antiferromagnetic"}, "notes_on_the_results": {"notes": ["By Löwdin's projections, Co's d orbitals hold 7.21 electrons, and dxy + dx²−y² − (dxz + dyz)/2 − dz² is +0.38, with z along the axis of Vzz. These counts move charge from anions to cations, so they compare only between sites with like neighbours, and to about 0.03 electron. A positive imbalance makes Vzz more positive, but uneven p orbitals, which aren't counted, often outweigh it.", "Where the asymmetry is near 1, Vzz's sign and axis say little.", "The remaining notes are on the crystal's structure and ground state.", "The lowest calculated mixture of competing phases rests on the fitted energy of Co, with which that metal's compounds are usually off by 0.1 eV for each of its atoms, and seldom by over 0.3. Alloys and other metal-rich compounds of Co are left out in r²SCAN+U+rVV10, and one of them might lower the mixture.", "The electrons with a U may settle in several states, and this is the lowest that a search found in this cell."]}, "run_times": {"this_property": ["r²SCAN+U+rVV10 single point with electric field gradients (46 atoms, 120 k-points, spin-polarised): 91 s on 16 vCPUs (Intel Xeon).", "r²SCAN+U+rVV10 single point (46 atoms, 120 k-points, spin-polarised): 2.5 min on 16 vCPUs (Intel Xeon).", "Together these used 64 vCPU-minutes."]}}